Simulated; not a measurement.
{"formula": "KCuCrF6", "space_group": "Pnma", "property": "electric field gradients and quadrupole couplings", "method": {"name": "r²SCAN+U (U = 3 eV on Cu and 1 eV on Cr)", "program": "dft", "known_error": "In our tests on 74 crystals, none a known magnet or with a U, 83 quadrupole couplings lay typically 10% from the measured ones, but small ones can be far off, and in four salts with nearly degenerate d orbitals Fe's Mössbauer splittings were mostly 1.6 to 3 times too large."}, "notes": ["The gradients are for atoms at rest. Vzz is the tensor's principal value of largest size. A coupling is the size of eQVzz/h, for the isotope's tabulated quadrupole moment Q (Stone, IAEA, INDC(NDS)-0833, 2021). A site's number counts its element's sites in the structure's order.", "The remaining notes are on the crystal's structure and ground state.", "A measured crystal that otherwise matches it is reported with a distortion to a lower symmetry, which the calculated one lacks.", "In our tests on five chlorides and bromides, the gap in r²SCAN with a U was up to 1.5 eV too narrow. We have tested no fluoride, whose gap may be several eV too narrow.", "r²SCAN+U can choose the wrong magnetic order, or give one to a crystal that really has none."], "caution": "Some of these results are doubtful; see the notes after them.", "values": {"sites": {"K": {"Vzz_1e21_V_per_m2": 1.05, "asymmetry": 0.59, "isotope": "39K", "quadrupole_coupling_size_MHz": 1.53, "highest_NQR_line_MHz": 0.806}, "Cu": {"Vzz_1e21_V_per_m2": 25.9, "asymmetry": 0.33, "Vzz_axis": "towards a neighbouring F", "isotope": "63Cu", "quadrupole_coupling_size_MHz": 138, "highest_NQR_line_MHz": 70.2}, "Cr": {"Vzz_1e21_V_per_m2": 3.61, "asymmetry": 0.17, "isotope": "53Cr", "quadrupole_coupling_size_MHz": 13.1, "highest_NQR_line_MHz": 6.57}, "F1": {"Vzz_1e21_V_per_m2": 10.6, "asymmetry": 0.29}, "F2": {"Vzz_1e21_V_per_m2": 11.7, "asymmetry": 0.69}, "F3": {"Vzz_1e21_V_per_m2": -7.2, "asymmetry": 0.98}, "F4": {"Vzz_1e21_V_per_m2": 8.45, "asymmetry": 0.48}}}, "structure": {"cell": {"a": 6.718, "b": 7.279, "c": 9.881}, "sites": [["K", "4c", 0.0009, 0.25, 0.3866], ["Cu", "4c", 0.1767, 0.25, 0.7364], ["Cr", "4a", 0, 0, 0], ["F", "4c", 0.0866, 0.25, 0.0211], ["F", "4c", 0.417, 0.25, 0.833], ["F", "8d", 0.1127, 0.5044, 0.8234], ["F", "8d", 0.2484, 0.067, 0.5721]], "relaxed_in": "r²SCAN+U (U = 3 eV on Cu and 1 eV on Cr)", "starting_structure": "a measured one from the Crystallography Open Database"}, "ground_state": {"method": "r²SCAN+U", "program": "dft", "energy_above_hull_meV_per_atom": 0, "magnetic_order": "antiferromagnetic"}, "notes_on_the_results": {"notes": ["By Löwdin's projections, Cu's d orbitals hold 9.14 electrons, and dxy + dx²−y² − (dxz + dyz)/2 − dz² is +0.79, with z along the axis of Vzz. These counts move charge from anions to cations, so they compare only between sites with like neighbours, and to about 0.03 electron. A positive imbalance makes Vzz more positive, but uneven p orbitals, which aren't counted, often outweigh it.", "The gradients are those of the magnetic state, whose order, uneven filling of the orbitals or slight distortion can give a site a gradient or an asymmetry that the structure's symmetry forbids. Where it makes a site's atoms differ, the largest is given. Vzz runs from +10.8 to +11.7 at F2. An NQR line leaves out the hyperfine field of that order, which would split it.", "Where the asymmetry is near 1, Vzz's sign and axis say little.", "The remaining notes are on the crystal's structure and ground state.", "The crystal's relaxation began in space group P2_1/c with 36 atoms in the primitive cell, and ended within 0.03 Å of the higher symmetry of space group Pnma.", "The electrons with a U may settle in several states, and this is the lowest that a search found in this cell."]}, "run_times": {"this_property": ["r²SCAN+U single point with electric field gradients (72 atoms, 48 k-points, spin-polarised): 6.1 min on 16 vCPUs (AMD EPYC).", "r²SCAN+U single point (72 atoms, 48 k-points, spin-polarised): 7.6 min on 16 vCPUs (AMD EPYC).", "Together these used 3.7 vCPU-hours."]}}